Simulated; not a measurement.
{"formula": "SnBr4", "space_group": "P2_1/c", "property": "effective masses", "method": {"name": "r²SCAN+rVV10 without spin–orbit coupling or phonons, as the bare bands' conductivity masses, averaged over each edge's carriers at 300 K", "program": "The DFT code and BoltzTraP2 26.3.1"}, "notes": ["A carrier's mass is the harmonic mean over directions.", "The distance to the next band is the least at one k-point, among the states within 0.1 eV of the edge.", "Spin–orbit coupling on its heavy atoms can change the masses markedly.", "The remaining notes are on the crystal's structure and ground state.", "In a crystal of molecules, the gap in r²SCAN+rVV10 was typically 35 to 45% narrower than by G₀W₀ in our tests.", "With spin–orbit coupling a gap in r²SCAN+rVV10 is usually too narrow, so it needn't be nearer the real one than the gap without."], "caution": "Some of these results are doubtful; see the notes after them.", "structure": {"cell": {"a": 10.202, "b": 6.887, "c": 10.314, "beta": 101.89}, "sites": [["Sn", "4e", 0.2528, 0.08, 0.1292], ["Br", "4e", 0.0632, 0.5879, 0.6932], ["Br", "4e", 0.187, 0.0842, 0.5676], ["Br", "4e", 0.3126, 0.5907, 0.4409], ["Br", "4e", 0.4445, 0.0767, 0.3178]], "relaxed_in": "r²SCAN+rVV10", "starting_structure": "a measured one from the Crystallography Open Database"}, "values": {"electron_mass_mₑ": 0.8, "electron_masses_by_direction_mₑ": {"along [101]": 0.64, "along [10−1]": 0.9, "along b": 0.94}, "electron_density_of_states_mass_mₑ": 0.73, "effective_density_of_conduction_states_at_300_K_per_cm3": 1.6e+19, "conduction_bottom_at": "Γ", "distance_to_the_next_conduction_band_eV": 0.26, "hole_mass_mₑ": 5.7, "hole_masses_by_direction_mₑ": {"at 9° from [101]": 3.7, "along b": 6.4, "at 8° from [10−1]": 9.7}, "hole_density_of_states_mass_mₑ": 6.9, "effective_density_of_valence_states_at_300_K_per_cm3": 4.6e+20, "valence_top_at": "Γ", "distance_to_the_next_valence_band_eV": 0.0}, "ground_state": {"method": "r²SCAN+rVV10", "program": "dft", "energy_above_hull_meV_per_atom": 0, "magnetic_order": "none"}, "notes_on_the_results": {"notes": ["The remaining notes are on the crystal's structure and ground state.", "Its volume ends 9% smaller than in the measured structure from which it began. The calculation leaves out thermal and zero-point expansion."], "on_the_method": {"known_error": "We have no test on crystals of molecules or on bands as narrow as its holes', whose masses depend strongly on the functional, and whose real carriers often hop as small polarons."}}, "run_times": {"this_property": ["r²SCAN+rVV10 single point with band energies, 6 runs (20 atoms, 18 k-points): from 10 s (bands at 28 k-points) to 58 s (bands at 320 k-points) on 16 vCPUs (AMD EPYC), summing to 3.0 min.", "BoltzTraP2, band interpolation and Boltzmann transport (20 atoms, 18 bands, 452 irreducible k-points): 13 s on 4 vCPUs (Intel Xeon).", "Together these used 49 vCPU-minutes."]}}